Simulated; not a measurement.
{"formula": "Y3Au7Ga4", "space_group": "C2/m", "property": "vacancy", "of": {"defect": "Y vacancy", "site": ["Y", "2a", 0, 0, 0], "charge": 0}, "method": {"name": "r²SCAN supercell, relaxed in a fixed cell", "program": "dft", "known_error": "In 25 pure metals the vacancy's energy was 0.3 eV from the measured one on average and up to 1.1 eV off; no alloy or metallic compound was checked, and of magnetic compounds only two oxides, whose O vacancies were 0.3 and 0.9 eV too high."}, "notes": ["It is in a supercell of 56 atoms that repeats every 10.3 Å.", "Its cell was run without spin, so no moment was looked for.", "In the compound the chemical potential of Y is at most its element's, and wherever it is lower, the vacancy costs less by as much.", "An element's sites are numbered in the order in which the structure lists them.", "The values leave out spin–orbit coupling."], "values": {"formation_energy_with_its_atom_put_in_its_element_eV": 2.88, "the_same_with_no_atom_moved_eV": 3.1, "element_as": "hcp Y (space group P6_3/mmc, ferromagnetic in r²SCAN, unlike the real metal; the moments lower that metal by about 40 meV per Y atom)", "change_of_net_moment_muB": null}, "structure": {"cell": {"a": 16.202, "b": 4.34, "c": 9.359, "beta": 124.33}, "sites": [["Y", "2a", 0, 0, 0], ["Y", "4i", 0.3184, 0, 0.3247], ["Au", "2c", 0, 0, 0.5], ["Au", "4i", 0.1407, 0, 0.4021], ["Au", "4i", 0.3146, 0, 0.9548], ["Au", "4i", 0.4997, 0, 0.7309], ["Ga", "4i", 0.1246, 0, 0.8413], ["Ga", "4i", 0.324, 0, 0.6947]], "relaxed_in": "r²SCAN", "starting_structure": "a calculated one from the Alexandria database"}, "ground_state": {"method": "r²SCAN", "program": "dft", "energy_above_hull_meV_per_atom": 14, "magnetic_order": "none"}, "notes_on_the_results": {"notes": ["Of the sites that DFT relaxed, the cheapest is Y1.", "Relaxing moves the nearest atoms: 6 Ga by 0.02 to 0.21 Å inwards; 10 Au by between 0.05 Å inwards and 0.06 Å outwards.", "One Y lies 8.4 Å away, about as far as the supercell reaches, yet its bond to one Au, which is 5.3 Å from the defect, goes from 3.53 to 3.67 Å. So the distortion may be that of the defect and its copies together, and a lone one's may differ. A learned potential (PET-OMat) gave DFT its first guesses, and found no other low minimum by pushing the atoms around this vacancy. Also relaxed: Y2, 0.53 eV higher (its largest move is Ga's 0.39 Å). That comparison is only on the relaxation's coarser k-points."]}, "run_times": {"this_property": ["The learned potential PET-OMat, relaxations of a supercell with a vacancy (55 atoms, 2 defect positions): 33 s on 16 vCPUs (AMD EPYC).", "r²SCAN relaxation in a fixed cell, 4 runs (16 k-points): from 45 s to 78 s (both of those: 55 atoms, 5 steps) on 16 vCPUs (AMD EPYC), summing to 4.1 min.", "r²SCAN single point, 4 runs: from 29 s (55 atoms, 16 k-points) to 2.8 min (55 atoms, 144 k-points) on 16 vCPUs (AMD EPYC), summing to 4.8 min.", "r²SCAN single point (14 atoms, 64 k-points): 17 s on 4 vCPUs (Intel Xeon).", "Together these used 2.5 vCPU-hours.", "Its runs, timed or not, include those on the perfect crystal, but not any shared ones behind its element's energy."]}}